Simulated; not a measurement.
{"formula": "ThCu5In", "space_group": "Pnma", "property": "orbital make-up of the electronic states", "method": {"name": "r²SCAN, with Löwdin's projections of the states", "program": "our DFT code", "known_error": "In our tests on 61 crystals, our DFT code and VASP agreed within 0.05 eV on a centre and 1 point on a share nine times in ten, but another choice of orbitals often changes a share by 10 to 60% of itself, and typically moves a centre by 0.1 eV, or by 0.3 for an early metal's d and 0.7 for a metal's p."}, "notes": ["Our DFT code projects the states on free atoms' orbitals, made orthogonal by Löwdin's method, and our own script averages over energy, so counts and shares are approximate.", "A shell's centre is the mean energy of the middle 80% of its filled states, over all its element's atoms, and its marks are the means around their 10% and 90% points. Its count includes its share of the bonds, so a formally empty shell has one too.", "Energies are from the Fermi level, and states are counted down to −12 eV, or −17 for Th 6d, In 5s and In 5p. A shell may have gaps between its marks, so its centre is a mean and needn't be a level. Weight in a distant band can pull a mark far out, and the centre too.", "Densities of states are of both spins, and are converged to about 5%, except beside narrow peaks and in dips. Those at the Fermi level are averaged over about 0.1 eV, so beside a steep edge they take in its tail.", "The rest of the states lies in shells that aren't named, such as most elements' outer s, or in no orbital, as between the atoms. Most metals' empty p shells aren't projected on, so their neighbours' counts and shares take in part of that weight.", "The d shell of Th is wide enough to take in part of the neighbours' states, so its weight in the filled states and at the Fermi level can be too high.", "The f shell of Th is empty in the free atom, so its count is mixed in from other states, and its weight in the filled states and at the Fermi level depends much on the projection.", "These states are calculated without spin–orbit coupling, which would split In 5p, Th 5f and Th 6d."], "values": {"filled_shells": {"Th 6d": {"electrons_per_atom": 3.2, "centre_eV": -2.92, "lower_mark_eV": -6.1, "upper_mark_eV": -0.4}, "Th 5f": {"electrons_per_atom": 0.6, "centre_eV": -1.91, "lower_mark_eV": -4.3, "upper_mark_eV": -0.2}, "Cu 3d": {"electrons_per_atom": 9.7, "centre_eV": -3.17, "lower_mark_eV": -4.3, "upper_mark_eV": -2.1}, "In 5s": {"electrons_per_atom": 1.2, "centre_eV": -6.13, "lower_mark_eV": -8.2, "upper_mark_eV": -1.8}, "In 5p": {"electrons_per_atom": 2.7, "centre_eV": -2.79, "lower_mark_eV": -5.9, "upper_mark_eV": -0.3}}, "states_at_the_fermi_level_per_eV_per_atom": 0.36, "mean_states_per_eV_per_atom_in_ranges_from_the_fermi_level": {"−1.5 to 0 eV": 0.49, "−0.3 to 0 eV": 0.56, "0 to 0.3 eV": 0.25, "0 to 1.5 eV": 0.36}, "shares_at_the_fermi_level_percent": {"Th 6d": 25, "In 5p": 21, "Cu 3d": 18, "Th 5f": 10, "In 5s": 1, "the rest": 26}, "states_at_the_fermi_level_per_eV_per_atom_of_its_element": {"Th 6d": 0.63, "Th 5f": 0.25, "Cu 3d": 0.09, "In 5s": 0.025, "In 5p": 0.54}}, "structure": {"cell": {"a": 8.272, "b": 5.05, "c": 10.575}, "sites": [["Th", "4c", 0.2472, 0.25, 0.0597], ["Cu", "4c", 0.0839, 0.25, 0.5165], ["Cu", "4c", 0.1801, 0.25, 0.7451], ["Cu", "4c", 0.4379, 0.25, 0.6076], ["Cu", "8d", 0.0685, 0.0005, 0.3128], ["In", "4c", 0.3608, 0.25, 0.3618]], "relaxed_in": "r²SCAN", "starting_structure": "a calculated one from the Materials Project"}, "ground_state": {"method": "r²SCAN", "program": "our DFT code", "energy_above_hull_meV_per_atom": 0, "magnetic_order": "none"}, "notes_on_the_results": {"notes": ["Within 1.5 eV of the Fermi level the density of states, per eV and atom and averaged over about 0.1 eV, is highest (0.60) at −0.25 eV. Within 1.5 eV of the Fermi level it is lowest (0.24) at +0.15 eV."]}, "run_times": {"this_property": ["Our DFT code, r²SCAN single point with density of states (28 atoms, 140 k-points, 728-point k-mesh for the density of states): 10 min on 16 vCPUs (Intel Xeon)."]}}